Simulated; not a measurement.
{"series": "Loss of a proton from W(VI) with n × phosphate, at a net charge of 0", "what_changes": "the number of ligands, n", "about": "These values are gathered from the members' own records, and the series may have further members that aren't given here. A pair of members is compared in the methods that have both. The methods disagree on it if two put it in opposite orders, each by more than any stated margin, and it's otherwise too close to tell if one is within that margin. Signs are counted likewise. A percentage is null where the mean size is within the margin. Agreement between methods doesn't show that they're right.", "quantities": [{"quantity": "pKa, with 12 outer waters", "methods_and_checks": ["Single points in def2-TZVPD and SMD water, with any CCSD(T) in a local approximation (DLPNO) and near its basis limit, on B3LYP-D4's structures and vibrations of the lowest forms that a learned potential proposed, at 25 °C. Any CCSD(T) has ωB97M-V's outer waters. All methods share their arrangements, which scatter by about 6 kJ/mol a solute, so small differences between members may be chance. Against 183 pKa values of complexes and oxoacids that were measured, or follow from measured constants, ωB97M-V's values with 12 outer waters were 1.6 powers of ten off on average (26% of their mean size), with a mean error of −0.3. The other methods' average misses were: PBE0-D3(BJ) 2.2, r²SCAN-D4 2.6, CCSD(T) 2.1 (on 81). Between like-charged cases that differ only in the ion or the ligand, the 1548 changes were off by 55% of their measured mean size, and 90% of the 1221 of a power of ten or more had the right sign. Within one oxidation state, the 563 changes were off by 80% of their measured mean size, and 85% of the 362 of a power of ten or more had the right sign. The check of ωB97M-V, whose marks were 2 powers of ten, 50% and 85%, was missed. ", {"for": ["n = 1"], "about": "The local approximation can err more for a metal's oxo ions than for other species. On seven such reactions it was within 0.04 eV of canonical CCSD(T) for four, and off by 1.0, 2.2 and 2.3 powers of ten for the rest, the last being for HMnO₄'s pKa with no outer waters, which it puts at −2.0 against the canonical −4.3 (about 50% off)."}], "members": [{"member": "n = 1", "note": "[WO₂(H₂PO₄)(OH)(H₂O)₂] ⇌ [WO₂(HPO₄)(OH)(H₂O)₂]⁻ + H⁺.", "ωB97M-V": -0.7, "PBE0-D3(BJ)": -1.8, "r²SCAN-D4": -2.1, "CCSD(T)": 0.8}, {"member": "n = 2", "note": "[WO(H₂PO₄)₂(OH)₂(H₂O)] ⇌ [WO₂(H₂PO₄)₂(OH)(H₂O)]⁻ + H⁺.", "ωB97M-V": 1.4, "PBE0-D3(BJ)": 1.3, "r²SCAN-D4": 1.2}], "agreement": {"margin": 0.5, "all methods": {"on_each_member's_sign": {"agree": 1, "disagree": 1}, "on_each_pair's_order": {"agree": 1, "disagree": 0}}, "PBE0-D3(BJ) against ωB97M-V": {"on_each_member's_sign": {"agree": 2, "disagree": 0}, "on_each_pair's_order": {"agree": 1, "disagree": 0}, "mean_difference": -0.6, "mean_absolute_difference_as_percent_of_the_mean_size": 57.1, "mean_absolute_difference_in_changes_between_members_as_percent_of_their_mean_size": 47.6}, "r²SCAN-D4 against ωB97M-V": {"on_each_member's_sign": {"agree": 2, "disagree": 0}, "on_each_pair's_order": {"agree": 1, "disagree": 0}, "mean_difference": -0.8, "mean_absolute_difference_as_percent_of_the_mean_size": 76.2, "mean_absolute_difference_in_changes_between_members_as_percent_of_their_mean_size": 57.1}}}, {"quantity": "pKa, with no outer waters", "methods_and_checks": ["Single points in def2-TZVPD and SMD water, with any CCSD(T) in a local approximation (DLPNO) and near its basis limit, on B3LYP-D4's structures and vibrations of the lowest forms that a learned potential proposed, at 25 °C. Each species' form was chosen by ωB97M-V, allowing for outer waters, and so needn't be its lowest without them, or in another method. Against 184 pKa values of complexes and oxoacids that were measured, or follow from measured constants, ωB97M-V's values with no outer waters were 3.7 powers of ten off on average (61% of their mean size), with a mean error of −1.6. The other methods' average misses were: PBE0-D3(BJ) 3.7, r²SCAN-D4 3.6, LC-ωPBE-D3(BJ) 3.8, CCSD(T) 4.3 (on 98). Between like-charged cases that differ only in the ion or the ligand, the 1583 changes were off by 91% of their measured mean size, and 87% of the 1256 of a power of ten or more had the right sign. Within one oxidation state, the 564 changes were off by 118% of their measured mean size, and 85% of the 363 of a power of ten or more had the right sign. The check of ωB97M-V, whose marks were 2 powers of ten, 50% and 85%, was missed. ", {"for": ["n = 1"], "about": "The local approximation can err more for a metal's oxo ions than for other species. On seven such reactions it was within 0.04 eV of canonical CCSD(T) for four, and off by 1.0, 2.2 and 2.3 powers of ten for the rest, the last being for HMnO₄'s pKa with no outer waters, which it puts at −2.0 against the canonical −4.3 (about 50% off)."}], "members": [{"member": "n = 1", "note": "[WO₂(H₂PO₄)(OH)(H₂O)₂] ⇌ [WO₂(HPO₄)(OH)(H₂O)₂]⁻ + H⁺.", "ωB97M-V": -1.9, "PBE0-D3(BJ)": -0.1, "r²SCAN-D4": -1.5, "LC-ωPBE-D3(BJ)": 0.5, "CCSD(T)": 1.3}, {"member": "n = 2", "note": "[WO(H₂PO₄)₂(OH)₂(H₂O)] ⇌ [WO₂(H₂PO₄)₂(OH)(H₂O)]⁻ + H⁺.", "ωB97M-V": -6.4, "PBE0-D3(BJ)": -3.4, "r²SCAN-D4": -4.3, "LC-ωPBE-D3(BJ)": -3.4}], "agreement": {"margin": 0.5, "all methods": {"on_each_member's_sign": {"agree": 1, "disagree": 1}, "on_each_pair's_order": {"agree": 1, "disagree": 0}}, "PBE0-D3(BJ) against ωB97M-V": {"on_each_member's_sign": {"agree": 1, "disagree": 0, "too_close_to_tell": 1}, "on_each_pair's_order": {"agree": 1, "disagree": 0}, "mean_difference": 2.4, "mean_absolute_difference_as_percent_of_the_mean_size": 57.8, "mean_absolute_difference_in_changes_between_members_as_percent_of_their_mean_size": 26.7}, "r²SCAN-D4 against ωB97M-V": {"on_each_member's_sign": {"agree": 2, "disagree": 0}, "on_each_pair's_order": {"agree": 1, "disagree": 0}, "mean_difference": 1.25, "mean_absolute_difference_as_percent_of_the_mean_size": 30.1, "mean_absolute_difference_in_changes_between_members_as_percent_of_their_mean_size": 37.8}, "LC-ωPBE-D3(BJ) against ωB97M-V": {"on_each_member's_sign": {"agree": 1, "disagree": 0, "too_close_to_tell": 1}, "on_each_pair's_order": {"agree": 1, "disagree": 0}, "mean_difference": 2.7, "mean_absolute_difference_as_percent_of_the_mean_size": 65.1, "mean_absolute_difference_in_changes_between_members_as_percent_of_their_mean_size": 13.3}}}]}